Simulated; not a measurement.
{"formula": "NaPbLaBr6", "space_group": "P-31c", "property": "relaxed structure and formation energy", "method": {"name": "r²SCAN+rVV10", "program": "dft"}, "notes": ["A learned potential took the relaxation's first steps, and DFT finished it. No distortion of lower symmetry was looked for, except any that an order of spins or orbitals brings, so the crystal may be unstable against one.", "The values with spin–orbit coupling rest on a further run, with no atom moved. All the others leave it out. In our tests on four compounds of Pb, formation energies lay 0.12 eV per atom below measured enthalpies on average without the coupling, and 0.03 below with it.", "The hull is built from a list of measured and predicted phases of these elements, in the same method. Most of those were relaxed by a learned potential and then loosely by DFT, which in a few left the potential's cell as it was.", "Without spin–orbit coupling, which lowers free atoms of Tl, Pb, Bi and Po, the cohesive energy is too high.", "The formation energy is relative to bcc Na, fcc Pb, double hcp La and solid Br₂.", "Our list of phases has no other structure of this formula, so none was compared.", "Without spin–orbit coupling, the gap in r²SCAN+rVV10 of a halide of Tl or Pb is typically about 10% too narrow.", "With spin–orbit coupling a gap in r²SCAN+rVV10 is usually too narrow, so it needn't be nearer the real one than the gap without."], "structure": {"cell": {"a": 7.389, "c": 13.092}, "sites": [["Na", "2c", "1/3", "2/3", 0.25], ["Pb", "2b", 0, 0, 0], ["La", "2d", "2/3", "1/3", 0.25], ["Br", "12i", -0.0028, 0.3438, 0.624]], "relaxed_in": "r²SCAN+rVV10", "before_relaxation": {"source": "a calculated one from the Alexandria database", "space_group": "P-31c", "cell": {"a": 7.519, "c": 13.312}, "sites": [["Na", "2c", "1/3", "2/3", 0.25], ["Pb", "2b", 0, 0, 0], ["La", "2d", "2/3", "1/3", 0.25], ["Br", "12i", 0.0045, 0.3442, 0.6256]]}}, "values": {"formation_energy_eV_per_atom": -1.707, "energy_above_hull_meV_per_atom": 68, "cohesive_energy_eV_per_atom": 3.64, "band_gap_eV": 3.76, "gap_is_direct": false, "least_direct_gap_eV": 3.79, "density_g_per_cm3": 4.55, "volume_Å3_per_atom": 34.39, "magnetic_order": "none", "formation_energy_with_spin_orbit_eV_per_atom": -1.672, "band_gap_with_spin_orbit_eV": 3.03, "least_direct_gap_with_spin_orbit_eV": 3.14, "dimensions_of_bonding": 3, "is_polar": false, "nearest_neighbours_Å": {"Na–Br": 2.92, "La–Br": 2.94, "Pb–Br": 3.02}, "neighbours": {"Na": "6 Br at 2.92 Å [NaBr₆ octahedron]", "Pb": "6 Br at 3.02 Å [PbBr₆ octahedron, angles 86 to 94°]", "La": "6 Br at 2.94 Å [LaBr₆ octahedron]", "Br": "1 Na at 2.92 Å, 1 La at 2.94 Å and 1 Pb at 3.02 Å"}, "lowest_mixture_of_other_formulas": [{"formula": "LaBr3", "space_group": "P6_3/m", "share_of_atoms": 0.444, "formation_energy_eV_per_atom": -2.301, "structure_is_from": "the Materials Project"}, {"formula": "PbBr2", "space_group": "Pnma", "share_of_atoms": 0.333, "formation_energy_eV_per_atom": -1.055, "structure_is_from": "the Materials Project"}, {"formula": "NaBr", "space_group": "Fm-3m", "share_of_atoms": 0.222, "formation_energy_eV_per_atom": -1.8, "structure_is_from": "the Materials Project"}], "energy_above_that_mixture_meV_per_atom": 68}, "notes_on_the_results": {"notes": ["Through its 6 Br, Na shares edges with 3 La, and corners with 6 Pb. Through its 6 Br, Pb shares corners with 6 Na and 6 La. Through its 6 Br, La shares edges with 3 Na, and corners with 6 Pb.", "No moments survive from a start with parallel spins.", "The band gap is indirect, from Γ to M. The least direct gap lies at Γ."], "on_the_method": {"known_error": "On compounds with a large volume per atom in our tests, it missed measured formation enthalpies by 0.06 eV per atom and volumes by 1.7% on average. Its competing phases and elements may have used any of our builds. Put on one zero, their energies agreed within 0.13 meV per atom in nine of ten, but about one magnetic run in fifty ended in another state."}}, "run_times": {"relaxation_and_ground_state": ["The learned potential PET-MAD, first guess at the structure, which DFT may not use (18 atoms): 8 s on 4 vCPUs (AMD EPYC).", "r²SCAN+rVV10 single point, 2 runs (18 atoms): 12 s (12 k-points) and 24 s (18 k-points, spin-polarised) on 4 vCPUs (Intel Xeon).", "r²SCAN+rVV10 single point (18 atoms, 75 k-points): 11 s on 16 vCPUs (Intel Xeon).", "r²SCAN+rVV10 relaxation (18 atoms, 18 k-points, 6 steps): 10 s on 16 vCPUs (Intel Xeon).", "r²SCAN+rVV10 single point with band energies, 2 runs (18 atoms, 18 k-points): 10 s (bands at 25 k-points) and 12 s (bands at 15 k-points) on 16 vCPUs (Intel Xeon).", "r²SCAN+rVV10 single point with band energies (18 atoms, 18 k-points, bands at 6 k-points): 16 s on 4 vCPUs (Intel Xeon).", "r²SCAN+rVV10+SOC single point with band energies, 2 runs (18 atoms, 12 k-points): 17 s (bands at 8 k-points) and 30 s (with a search for the band edges over many further k-points) on 16 vCPUs (Intel Xeon).", "Together these used 28 vCPU-minutes."]}}